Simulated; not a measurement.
{"formula": "B4C", "space_group": "Cm", "property": "the electronic and static permittivities, Born charges and optical vibrations at Γ", "method": {"name": "the dielectric response, starting from the crystal as relaxed in B3LYP", "program": "our DFT code", "run_in": "B3LYP", "as_run": ["Our DFT code calculated the response to a field and the vibrations at Γ by perturbation theory in B3LYP, for the relaxed crystal. The force constants come from a coarser k-mesh than usual, and are corrected by the change that r²SCAN shows between the two."], "by_quantity": ["birefringence: B3LYP, of the electrons alone, at long wavelengths; in size", "refractive index: B3LYP, of the electrons alone, at long wavelengths"], "in_general": "Perturbation theory gives the electronic permittivity and, except in most magnets, the Born charges. Where it can't take the ground state's functional, another stands in. Harmonic vibrations give the ions' part. Against measurements, r²SCAN's electronic permittivity was typically 5% off (HSE06's 2%), at worst 31% high or 66% low, and the top frequency 3%. Across 120 crystals, r²SCAN's static permittivity was typically 4% off below 20, and 21% above. Our DFT code gives the electrons' response and force constants. A repeat uses VASP. Our own scripts take slopes where runs give only forces or Berry phases, impose symmetry and sum rules, find the modes, and apply Gonze and Lee's formulas.", "caveats": ["Real boron carbide has mostly B₁₁C icosahedra and C–B–C chains, and is rhombohedral because the C takes different places in different icosahedra. In this ordered monoclinic model it always takes the same."]}, "notes": ["Our DFT code calculated the response to a field and the vibrations at Γ by perturbation theory in B3LYP, for the relaxed crystal. The force constants come from a coarser k-mesh than usual, and are corrected by the change that r²SCAN shows between the two."], "values": {"electronic_permittivity": 6.3, "static_permittivity": 7.2, "refractive_index": 2.511, "birefringence": 0.038, "lowest_optical_vibration_at_Γ_in_cm⁻¹": 415, "highest_vibration_at_Γ_without_the_longitudinal_shift_in_cm⁻¹": 1620, "highest_vibration_at_Γ_with_the_longitudinal_shift_in_cm⁻¹": 1654}, "structure": {"cell": {"a": 8.761, "b": 5.606, "c": 5.06, "beta": 118.92}, "sites": [["B", "2a", 0, 0, 0], ["B", "2a", 0.1859, 0, 0.6562], ["B", "2a", 0.3841, 0, 0.6309], ["B", "2a", 0.6943, 0, 0.8097], ["B", "4b", 0.0251, 0.1623, 0.3231], ["B", "4b", 0.133, 0.2561, 0.1192], ["B", "4b", 0.2514, 0.2537, 0.5135], ["B", "4b", 0.3573, 0.161, 0.3052], ["C", "2a", 0.1965, 0, 0.9944], ["C", "2a", 0.5742, 0, 0.9243], ["C", "2a", 0.8163, 0, 0.7009]], "relaxed_in": "B3LYP", "starting_structure": "a calculated one from the Materials Project"}, "notes_on_the_results": {"notes": ["Electronic permittivity ε∞, with the ions held: 6.32 along b, and from 6.20 to 6.39 in the plane of a and c, with a mean of 6.30. Well below the gap and above the vibrations, the mean gives a refractive index of 2.511, and the birefringence is 0.038.", "Born charges in e, as means over directions, with their range over an element's sites: B −0.19 to +2.36, C −1.86 to −0.72.", "Static permittivity, with the ions free and the cell held: 7.48 along b, and from 6.80 to 7.34 in the plane of a and c, with a mean of 7.21. Of the 0.90 that the ions add to the mean, 0.17 comes from the vibration at 415 cm⁻¹ (kinetic energy 94% B), 0.16 from that at 450 cm⁻¹ (98% B) and 0.09 from that at 1059 cm⁻¹ (78% B and 22% C). The polar vibrations' mean frequency, weighted by what each adds and taken over inverse squares, is 593 cm⁻¹.", "Optical vibrations at Γ, without the longitudinal shift, run from 415 to 1620 cm⁻¹, and number 42. The lowest one's kinetic energy is 94% B, and the highest one's 64% B and 36% C. With the field that a long polar wave brings, the highest frequency in any direction is 1654 cm⁻¹."]}, "run_times": {"this_calculation": ["Our DFT code, B3LYP DFPT Γ-point phonons with their ground state (15 atoms, 36 k-points): 27 min on 16 vCPUs (Intel Xeon).", "Our DFT code, r²SCAN DFPT Γ-point phonons with their ground state, 2 runs (15 atoms): 59 s (36 k-points) and 5.2 min (80 k-points) on 16 vCPUs (Intel Xeon).", "Our DFT code, B3LYP single point (15 atoms, 24 k-points): 7 s on 16 vCPUs (Intel Xeon).", "Our DFT code, B3LYP DFPT permittivity and Born charges with their ground state, 2 runs (15 atoms): 2.3 min (24 k-points) and 3.4 min (105 k-points) on 16 vCPUs.", "Together these used 10 vCPU-hours."]}}